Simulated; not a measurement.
{"formula": "MgNb2O6", "space_group": "Pbcn", "property": "the electronic and static permittivities, Born charges and optical vibrations at Γ", "method": {"name": "the dielectric response, starting from the crystal as relaxed in r²SCAN+D3", "program": "our DFT code", "run_in": "r²SCAN+D3", "as_run": ["Our DFT code calculated the response to a field and the vibrations at Γ by perturbation theory in r²SCAN+D3, for the relaxed crystal. The k-mesh may be coarse for the vibrations. It wasn't refined further, since a small error in their forces would change the static permittivity by under 4%."], "by_quantity": ["birefringence: r²SCAN+D3, of the electrons alone, at long wavelengths; in size", "refractive index: r²SCAN+D3, of the electrons alone, at long wavelengths"], "in_general": "Perturbation theory gives the electronic permittivity and, except in most magnets, the Born charges. Where it can't take the ground state's functional, another stands in. Harmonic vibrations give the ions' part. Against measurements, r²SCAN's electronic permittivity was typically 5% off (HSE06's 2%), at worst 31% high or 66% low, and the top frequency 3%. Across 120 crystals, r²SCAN's static permittivity was typically 4% off below 20, and 21% above. Our DFT code gives the electrons' response and force constants. A repeat uses VASP. Our own scripts take slopes where runs give only forces or Berry phases, impose symmetry and sum rules, find the modes, and apply Gonze and Lee's formulas."}, "caution": "Some of these results are doubtful; see the notes after them.", "values": {"electronic_permittivity": 4.57, "static_permittivity": 21.2, "refractive_index": 2.138, "birefringence": 0.201, "lowest_optical_vibration_at_Γ_in_cm⁻¹": 77, "highest_vibration_at_Γ_without_the_longitudinal_shift_in_cm⁻¹": 913, "highest_vibration_at_Γ_with_the_longitudinal_shift_in_cm⁻¹": 913}, "structure": {"cell": {"a": 14.177, "b": 5.691, "c": 5.013}, "sites": [["Mg", "4c", 0, 0.1655, 0.25], ["Nb", "8d", 0.1595, 0.3154, 0.7492], ["O", "8d", 0.0793, 0.1141, 0.5895], ["O", "8d", 0.0953, 0.395, 0.0727], ["O", "8d", 0.2443, 0.3763, 0.4217]], "relaxed_in": "r²SCAN+D3", "starting_structure": "a measured one from the Crystallography Open Database"}, "notes_on_the_results": {"notes": ["Our DFT code calculated the response to a field and the vibrations at Γ by perturbation theory in r²SCAN+D3, for the relaxed crystal. The k-mesh may be coarse for the vibrations. It wasn't refined further, since a small error in their forces would change the static permittivity by under 4%.", "Electronic permittivity ε∞, with the ions held: 4.20 along a, 4.46 along b and 5.06 along c, with a mean of 4.57. Well below the gap and above the vibrations, the mean gives a refractive index of 2.138, and the birefringence is 0.201.", "Born charges in e, as means over directions: Mg +2.73 (principal values +2.28, +2.40 and +3.50), Nb +5.80 (principal values +4.54, +5.84 and +7.02), O1 −2.16 (principal values −3.82, −1.39 and −1.28), O2 −2.47 (principal values −4.10, −2.13 and −1.18), O3 −2.53 (principal values −4.30, −2.40 and −0.88).", "Static permittivity, with the ions free and the cell held: 13.6 along a, 19.1 along b and 31.0 along c, with a mean of 21.2. Of the 16.7 that the ions add to the mean, 2.46 comes from the vibration at 231 cm⁻¹ (kinetic energy 64% O, 21% Nb and 15% Mg), 1.69 from that at 165 cm⁻¹ (71% Nb and 24% O) and 1.54 from that at 305 cm⁻¹ (57% O and 41% Mg). The lowest vibration that adds 0.1 or more is at 138 cm⁻¹ (88% Nb), and adds 0.87. The polar vibrations' mean frequency, weighted by what each adds and taken over inverse squares, is 241 cm⁻¹.", "Optical vibrations at Γ, without the longitudinal shift, run from 77 to 913 cm⁻¹, and number 105. The lowest one's kinetic energy is 76% Nb and 24% O, and the highest one's 87% O and 13% Nb. With the field that a long polar wave brings, the polar vibrations reach 912 cm⁻¹ at most, so the highest frequency is still the 913 of one that isn't polar."]}, "run_times": {"this_calculation": ["Our DFT code, r²SCAN+D3 DFPT Γ-point phonons, permittivity and Born charges with their ground state (36 atoms, 24 k-points, further k-points of its own for the field's response): 63 s on 16 vCPUs (AMD EPYC)."]}}